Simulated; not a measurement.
{"formula": "C8H11Cl2O2PPd", "space_group": "P-1", "property": "relaxed structure and formation energy", "method": {"name": "r²SCAN+rVV10", "program": "dft", "known_error": "On molecular and organic crystals with hydrogen in our tests, none with a Hubbard U, it put 14 formation energies 0.1 eV per atom below their measured enthalpies, and made volumes 5% too small, on average. Its competing phases and elements may have used any of our builds. Put on one zero, their energies agreed within 0.13 meV per atom in nine of ten, but about one magnetic run in fifty ended in another state."}, "notes": ["The hull is built from a list of measured and predicted phases of these elements, in the same method. Most of those were relaxed by a learned potential and then loosely by DFT, which in a few left the potential's cell as it was.", "In our tests the cohesive energies of 22 transition metals missed by 0.4 eV per atom on average, and a compound carries its elements' errors in proportion.", "The formation energy leaves out zero-point energy, which matters with so much hydrogen.", "The cohesive energy is relative to free atoms, and not to free molecules.", "An organic compound can lie far above the hull and still keep, since its bonds change only over high barriers.", "The groups are judged by their atoms' distances, and leave out bonds to metals.", "A label such as H1 counts that element's sites, in the structure's order.", "Our list of phases has no other structure of this formula, so none was compared.", "In a crystal of molecules, the gap in r²SCAN+rVV10 was typically 35 to 45% narrower than by G₀W₀ in our tests."], "values": {"formation_energy_eV_per_atom": -0.346, "energy_above_hull_meV_per_atom": 154, "cohesive_energy_eV_per_atom": 4.49, "band_gap_eV": 2.6, "gap_is_direct": true, "least_direct_gap_eV": 2.6, "density_g_per_cm3": 2.07, "volume_Å3_per_atom": 11.15, "magnetic_order": "none", "covalent_groups_of_non_metals_per_formula_unit": {"C8H11O2P": 1}, "dimensions_of_bonding": 0, "is_polar": false, "nearest_neighbours_Å": {"H–C": 1.08, "C–C": 1.39, "C–O": 1.45, "P–O": 1.59, "Pd–P": 2.19, "Pd–Cl": 2.29}, "neighbours": {"Pd": "1 P at 2.19 Å and 3 Cl (1 at 2.29, 1 at 2.33 and 1 at 2.44 Å) [PdPCl₃ square, angles 86 to 95°]", "H1, H2, H3, H4, H5, H6, H7, H8, H9, H10 and H11": "1 C at 1.08 to 1.09 Å", "C1 and C2": "3 H at 1.09 Å and 1 O at 1.45 Å", "C3": "2 C at 1.40 Å (120° apart) and 1 P at 1.78 Å", "C4, C5, C6, C7 and C8": "1 H at 1.08 to 1.09 Å and 2 C at 1.39 to 1.40 Å (C–C–C 119 to 121°)", "P": "2 O at 1.59 Å (107° apart), 1 C at 1.78 Å and 1 Pd at 2.19 Å", "O1 and O2": "1 C at 1.45 Å and 1 P at 1.59 Å (C–O–P 119 to 120°)", "Cl1": "2 Pd at 2.33 and 2.44 Å (94° apart)", "Cl2": "1 Pd at 2.29 Å"}, "shortest_distances_of_other_pairs_Å": {"Pd–Pd": 3.49}, "lowest_mixture_of_other_formulas": [{"formula": "C4H12PCl", "space_group": "P6_3mc", "share_of_atoms": 0.375, "formation_energy_eV_per_atom": -0.318, "structure_is_by_analogy": true}, {"formula": "(H3O)Cl", "space_group": "R3m", "share_of_atoms": 0.296, "formation_energy_eV_per_atom": -0.969, "structure_is_from": "the Materials Project"}, {"formula": "C", "share_of_atoms": 0.237}, {"formula": "Pd3P", "space_group": "Pnma", "share_of_atoms": 0.053, "formation_energy_eV_per_atom": -0.513, "structure_is_from": "the Materials Project"}, {"formula": "H3PO4", "space_group": "P2_1/c", "share_of_atoms": 0.027, "formation_energy_eV_per_atom": -1.641, "structure_is_from": "the Materials Project"}, {"formula": "HPO3", "space_group": "Pbcm", "share_of_atoms": 0.013, "formation_energy_eV_per_atom": -1.918, "structure_is_from": "our own calculations"}], "energy_above_that_mixture_meV_per_atom": 154}, "structure": {"cell": {"a": 6.848, "b": 8.88, "c": 9.804, "alpha": 87.4, "beta": 91.5, "gamma": 69.54}, "sites": [["Pd", "2i", 0.1008, 0.3758, 0.1471], ["H", "2i", 0.0622, 0.576, 0.5606], ["H", "2i", 0.0881, 0.1055, 0.8009], ["H", "2i", 0.0924, 0.6979, 0.4185], ["H", "2i", 0.1682, 0.0114, 0.6441], ["H", "2i", 0.227, 0.9971, 0.0279], ["H", "2i", 0.2634, 0.6617, 0.5665], ["H", "2i", 0.2712, 0.4164, 0.8044], ["H", "2i", 0.3498, 0.9685, 0.7865], ["H", "2i", 0.3705, 0.9378, 0.4612], ["H", "2i", 0.3432, 0.3161, 0.5716], ["H", "2i", 0.4866, 0.26, 1.0047], ["C", "2i", 0.1048, 0.6794, 0.5292], ["C", "2i", 0.187, 0.9965, 0.7553], ["C", "2i", 0.2802, 0.9828, 0.2464], ["C", "2i", 0.3227, 0.928, 0.1151], ["C", "2i", 0.402, 0.8952, 0.3595], ["C", "2i", 0.3959, 0.3031, 0.7903], ["C", "2i", 0.4359, 0.248, 0.6599], ["C", "2i", 0.4842, 0.7847, 0.0968], ["P", "2i", 0.0663, 0.1672, 0.2573], ["O", "2i", 0.0419, 0.177, 0.4177], ["O", "2i", 0.1337, 0.8603, 0.8054], ["Cl", "2i", 0.1377, 0.6117, 0.0305], ["Cl", "2i", 0.3518, 0.3665, 0.31]], "relaxed_in": "r²SCAN+rVV10", "before_relaxation": {"source": "a measured one from the Crystallography Open Database", "space_group": "P-1", "cell": {"a": 7.078, "b": 8.938, "c": 9.838, "alpha": 87.54, "beta": 89.55, "gamma": 69.46}, "sites": [["Pd", "2i", 0.0966, 0.3769, 0.1427], ["H", "2i", 0.0918, 0.5765, 0.5687], ["H", "2i", 0.1043, 0.0933, 0.8033], ["H", "2i", 0.1226, 0.6773, 0.4375], ["H", "2i", 0.1504, 0.0132, 0.6587], ["H", "2i", 0.2425, 0.9726, 0.0432], ["H", "2i", 0.2584, 0.6597, 0.5707], ["H", "2i", 0.2962, 0.3932, 0.7874], ["H", "2i", 0.3253, 0.9713, 0.7712], ["H", "2i", 0.3592, 0.9585, 0.4469], ["H", "2i", 0.3694, 0.2802, 0.5762], ["H", "2i", 0.4886, 0.268, 0.9779], ["C", "2i", 0.1241, 0.6701, 0.5372], ["C", "2i", 0.1806, 0.9962, 0.7563], ["C", "2i", 0.2737, 0.9878, 0.2477], ["C", "2i", 0.3205, 0.9206, 0.121], ["C", "2i", 0.3898, 0.9128, 0.3604], ["C", "2i", 0.4059, 0.2954, 0.7788], ["C", "2i", 0.4496, 0.2288, 0.6533], ["C", "2i", 0.4803, 0.7785, 0.1083], ["P", "2i", 0.0617, 0.1698, 0.2533], ["O", "2i", 0.0252, 0.1858, 0.4113], ["O", "2i", 0.1234, 0.8629, 0.8098], ["Cl", "2i", 0.1351, 0.6084, 0.0269], ["Cl", "2i", 0.3371, 0.3617, 0.3011]]}}, "measured": ["Measured at 125 K: a = 7.078 Å, b = 8.938 Å, c = 9.838 Å, α = 87.54°, β = 89.55° and γ = 69.46° (Slawin et al., Acta Crystallographica E, 2010; COD 2225767). The relaxed volume is 4.3% smaller. In the measured cell, the relaxed fractional coordinates put every atom but H within 0.18 Å of its measured place, and every H within 0.32 Å. A measured place of H is often rough, above all where it was found with X-rays, which hardly see H and put it too near the atom that it is bonded to."], "notes_on_the_results": {"notes": ["DFT reaches this structure both by itself and after a learned potential has taken the relaxation's first steps. No distortion of lower symmetry was looked for, except any that an order of spins or orbitals brings, so the crystal may be unstable against one.", "Through its 3 Cl, Pd shares an edge with 1 Pd. That count leaves out C, P and O.", "The strongest bonds, judged by their lengths, form separate Pd₂H₂₂C₁₆P₂O₄Cl₄ groups, and the shortest contact between those is H–H at 2.20 Å. Between atoms other than H it is C–Cl at 3.31 Å.", "The formation energy is relative to fcc Pd (ferromagnetic in r²SCAN+rVV10, unlike the real metal; the moments lower that metal by about 10 meV per Pd atom), H₂ molecules, graphite, black P (measured enthalpies usually start from red P or else from white P, which lies higher), O₂ molecules and Cl₂ molecules.", "No moments survive from a start with parallel spins.", "The band gap is direct, at the zone-boundary point k = (0, 0.5, 0). The valence bands are as high at Γ, to within 0.01 eV. Here k is in the reciprocal axes of the conventional cell."]}, "run_times": {"relaxation_and_ground_state": ["The learned potential PET-MAD, first guess at the structure, which DFT may not use (50 atoms): 39 s on 4 vCPUs (Intel Xeon).", "r²SCAN+rVV10 single point, 2 runs (50 atoms, spin-polarised): 17 s (3×3×3 k-mesh) and 20 s (24 k-points) on 16 vCPUs (AMD EPYC).", "r²SCAN+rVV10 relaxation, 4 runs (50 atoms): from 13 s (24 k-points, 2 steps) to 37 s (3×3×3 k-mesh, 14 steps) on 16 vCPUs (AMD EPYC), summing to 1.8 min.", "r²SCAN+rVV10 single point with band energies, 3 runs (50 atoms, 24 k-points): from 11 s (bands at 15 k-points) to 23 s (bands at 69 k-points) on 16 vCPUs (AMD EPYC), summing to 55 s.", "Together these used 56 vCPU-minutes."]}}